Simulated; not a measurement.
{"title": "On β-ZrF₄(100), one Zr atom takes 3 acac in exchange for the surface's halide", "sort": "ligand exchange", "process": "A model of a step in thermal atomic layer etching. Materials and reagents are varied systematically, so this pair needn't be a known or workable etch.", "surface": "β-ZrF₄(100). The reacting atom is one of the top Zr atoms, chosen for its low coordination. It starts with 6 F as neighbours, of which 1 F is terminal.", "notation": "Each energy is that of its equation's right side less the left, so it's negative where energy is released. What isn't in square brackets is a gas. acac is acetylacetonate.", "series": [{"series": "On fluorides and fluorinated surfaces, a metal atom takes 3 acac in exchange for the surface's halide", "what_changes": "the surface", "here": "β-ZrF₄(100)"}, {"series": "On surfaces of ZrF₄, a metal atom takes 3 acac in exchange for the surface's halide", "what_changes": "the face or the site", "here": "β-ZrF₄(100)"}, {"series": "On β-ZrF₄(100), one Zr atom takes 3 of an anionic ligand in exchange for the surface's halide", "what_changes": "the ligand", "here": "acac"}, {"series": "On β-ZrF₄(100), one Zr atom takes one acac after another", "what_changes": "their number", "here": 3}], "method": {"slab": "The slab was cut from the crystal, at r²SCAN+rVV10's lattice, as a stoichiometric and nonpolar one whose ending the learned potential PET-MAD chose. Both its sides were relaxed in r²SCAN+rVV10 before its lowest atoms were held. For this record DFT relaxed all but the 54 held atoms of the slab's 160 (Zr₃₂F₁₂₈), in a periodic cell of 12.59 by 12.59 Å at 75° (1.54 nm²) that is 32.5 Å high.", "dft": "Plane-wave PAW DFT in our DFT code, with a cutoff of 570 eV (around which the plane waves fade out), the Γ point alone, Gaussian smearing of 0.02 eV and a dipole correction. Each gas is one molecule in a box, at the same cutoff. Structures were converged on r²SCAN+rVV10's own forces, to 0.03 eV/Å unless a doubt says otherwise, by our optimiser, in which a learned potential only chooses the next point. Each energy is then a single point with a search for lower electronic states, magnetic ones included. The values in HSE06-D3(BJ), rev-vdW-DF2, RPBE and ωB97M-V are such single points on r²SCAN+rVV10's structures, and not those methods' own minima or saddles. RPBE has no dispersion term, so can put a state that dispersion binds, as it does a large adsorbed molecule, far too high.", "search": "Each changed surface was searched with the potential PET-MAD-S 1.6, learned from r²SCAN without spin, with D3(BJ) added, in 432 to 480 relaxations from random starts, short hot dynamics, ligands placed anew and hops of anions. Only forms in which every ligand is whole and bonded to the reacting atom, and no other metal atom has moved by over 1.6 Å, were counted. Those counts include a deeper search, from new starts and with more moves of anions, for the surface with 2 acac on its Zr atom and 2 F fewer, the surface with 3 acac on its Zr atom and 3 F fewer and the surface without its Zr atom and 4 F. The vacancy was also searched without the limit on moves, which gained 0.1 eV at most. Molecules' shapes and spins were searched with the learned potential OrbMol-v2. DFT relaxed the lowest one or few of each, and its own lowest is given. A lower form may exist.", "crystal": "The bulk crystal is ZrF₄ in the space group C2/c, relaxed in r²SCAN+rVV10, with a 3×3×4 mesh of k-points."}, "known_errors": ["This sort missed our check against the temperatures at which chlorosilanes and TiCl₄ begin to etch fluoride powders, which tests only an order. Over 17 cases, the energy of an atom's whole removal from one flat face in r²SCAN+rVV10 put 28 of 38 like pairs (74%) in the measured order, where the mark was 75% and chance gives 50%. Those cases rest on seven slabs, and no other ligand or sort of surface was tested.", "A search with twice the effort and another seed led DFT to a form of one of the changed surfaces over 0.1 eV lower in 11 of 46 repeated cases (by up to 1.33 eV). Those repeats were made without any deeper search. On halides, slabs with 1.5 to 2.1 times the atoms changed 12 cases' energies by 0.076 eV on average (2.1% of their mean size), and by at most 0.22. VASP, on the same structures and where it found the same total moments, changed 26 cases' energies by 0.035 eV on average (1.3% of their mean size), and by at most 0.18. A finer k-mesh changed 24 cases' energies by 0.007 eV on average (0.2% of their mean size), and by at most 0.08.", "With two or more ligands on the atom, one search alone can miss a far lower form. ", "Molecules and crystals passed our check of the changes between like cases, against measured or tabulated enthalpies, which include the vibrations that these energies lack. r²SCAN+rVV10's mean errors, with their shares of the enthalpies' mean size, were 0.17 eV (5%) for 19 sublimations of halides, 0.10 eV (9%) for 13 gaseous dimers and adducts, 0.31 eV (33%) for 9 gas reactions that each exchange two to four F for Cl (half of it from InF₃ alone) and 0.33 eV (35%) for 4 reactions that form gaseous acetylacetonates. In the first two groups its values mostly lie above the enthalpies. On r²SCAN+rVV10's structures the four shares were 4, 8, 50 and 52% in HSE06-D3(BJ); 11, 10, 39 and 46% in rev-vdW-DF2; 43, 42, 41 and 53% in RPBE; 4, 5, 35 and 24% in ωB97M-V.", "Energies are electronic ones, extrapolated to no smearing, with no zero-point, thermal or entropy terms and no spin–orbit coupling. They hold for this slab and coverage, and the slab's size wasn't varied for this case.", "These are differences between minima. No barrier was calculated, nor any decomposition of the ligands, and each gas is the one written molecule, though some would condense or form larger ones."], "doubts": ["Some of these results are doubtful; see the notes after them."], "values": [{"quantity": "energy to take up the last ligand from its acid", "definition": "[the surface with 2 acac on its Zr atom and 2 F fewer] + Hacac → [the surface with 3 acac on its Zr atom and 3 F fewer] + HF", "eV": {"r²SCAN+rVV10": 0.28, "HSE06-D3(BJ)": 0.34, "rev-vdW-DF2": 0.48, "RPBE": 1.8, "ωB97M-V": 0.13}, "agreement": "The 4 methods with dispersion agree on the sign, and span 0.35 eV, or 125% of r²SCAN+rVV10's value. RPBE, without dispersion, has the same sign as r²SCAN+rVV10."}, {"quantity": "energy for the atom to leave with its ligands", "definition": "[the surface with 3 acac on its Zr atom and 3 F fewer] → [the surface without its Zr atom and 4 F] + ZrF(acac)₃", "eV": {"r²SCAN+rVV10": 4.46, "HSE06-D3(BJ)": 4.09, "rev-vdW-DF2": 3.18, "RPBE": -1.34, "ωB97M-V": 4.64}, "agreement": "The 4 methods with dispersion agree on the sign, and span 1.46 eV, or 33% of r²SCAN+rVV10's value. RPBE, without dispersion, has the opposite sign to r²SCAN+rVV10."}, {"quantity": "energy for the atom to leave as its plain halide", "definition": "[the starting surface] → [the surface without its Zr atom and 4 F] + ZrF₄", "eV": {"r²SCAN+rVV10": 3.45, "HSE06-D3(BJ)": 3.1, "rev-vdW-DF2": 2.56, "RPBE": 0.65, "ωB97M-V": 3.49}, "agreement": "The 4 methods with dispersion agree on the sign, and span 0.93 eV, or 27% of r²SCAN+rVV10's value. RPBE, without dispersion, has the same sign as r²SCAN+rVV10."}, {"quantity": "energy of the whole removal from this site", "definition": "[the starting surface] + 3 Hacac → [the surface without its Zr atom and 4 F] + ZrF(acac)₃ + 3 HF", "eV": {"r²SCAN+rVV10": 3.25, "HSE06-D3(BJ)": 2.96, "rev-vdW-DF2": 2.66, "RPBE": 1.71, "ωB97M-V": 3.07}, "agreement": "The 4 methods with dispersion agree on the sign, and span 0.59 eV, or 18% of r²SCAN+rVV10's value. RPBE, without dispersion, has the same sign as r²SCAN+rVV10."}, {"quantity": "energy of the whole removal from the bulk crystal", "definition": "[one Zr atom's share of the bulk crystal] + 3 Hacac → ZrF(acac)₃ + 3 HF", "eV": {"r²SCAN+rVV10": 2.39, "HSE06-D3(BJ)": 2.15, "rev-vdW-DF2": 1.99, "RPBE": 1.44, "ωB97M-V": 2.2}, "agreement": "The 4 methods with dispersion agree on the sign, and span 0.40 eV, or 17% of r²SCAN+rVV10's value. RPBE, without dispersion, has the same sign as r²SCAN+rVV10."}, {"quantity": "energy to take up the last ligand from another reagent", "definition": "[the surface with 2 acac on its Zr atom and 2 F fewer] + Sn(acac)₂ → [the surface with 3 acac on its Zr atom and 3 F fewer] + SnF(acac)", "eV": {"r²SCAN+rVV10": 0.05, "HSE06-D3(BJ)": 0.11, "rev-vdW-DF2": 0.22, "RPBE": 1.23, "ωB97M-V": -0.02}, "agreement": "The 4 methods with dispersion lie on both sides of zero, and span 0.24 eV. RPBE, without dispersion, has the same sign as r²SCAN+rVV10."}, {"quantity": "energy of the whole removal from this site by that reagent", "definition": "[the starting surface] + 3 Sn(acac)₂ → [the surface without its Zr atom and 4 F] + ZrF(acac)₃ + 3 SnF(acac)", "eV": {"r²SCAN+rVV10": 2.56, "HSE06-D3(BJ)": 2.27, "rev-vdW-DF2": 1.87, "RPBE": 0.01, "ωB97M-V": 2.63}, "agreement": "The 4 methods with dispersion agree on the sign, and span 0.76 eV, or 30% of r²SCAN+rVV10's value."}], "notes": ["In the search for the surface with 3 acac on its Zr atom and 3 F fewer, the learned potential met a form 0.61 eV below its own lowest, in which a ligand was no longer bonded to the reacting atom, and which DFT didn't calculate. That form was passed over, so the state may be metastable."], "states": {"about": "All of these are r²SCAN+rVV10's, unless a key names another method. An atom's number is its place in the cell, and a bonded neighbour is any atom within about 1.3 times the sum of the covalent radii. A slab's gap and edges are those of the whole thin slab at its k-points, surface states and underside included, so they aren't the material's own. Where a molecule has no bound empty level, its LUMO is a state of its box. The dipole is the whole cell's, and is positive where its positive end is on top. Numbers differ from state to state. Positions are those of the reacting atom, its ligands and their bonded neighbours, or of the atoms around a vacancy, with the vacuum along +z.", "each": [{"state": "the starting surface", "formula": "Zr₃₂F₁₂₈", "bonded_neighbours_Å": {"Zr25": "F143 1.87, F133 2.02, F110 2.03, F119 2.04, F124 2.05, F116 2.12"}, "bonds_that_tie_it_to_the_surface_Å": {"Zr25": [2.02, 2.03, 2.04, 2.05, 2.12]}, "bader_charges_e": {"Zr25": 2.88}, "gap_eV": {"r²SCAN+rVV10": 5.56, "HSE06-D3(BJ)": 7.06}, "band_edges_from_the_vacuum_eV": {"r²SCAN+rVV10": {"highest_filled": -10.82, "lowest_empty": -5.26}, "HSE06-D3(BJ)": {"highest_filled": -11.98, "lowest_empty": -4.92}}, "dipole_e_Å": 0.01, "positions_Å": "Zr25 15.18 11.83 17.91; F110 17.09 11.22 18.23; F116 15.98 12.85 16.23; F119 13.26 11.81 17.20; F124 15.23 10.32 16.52; F133 14.82 13.74 18.44; F143 14.66 11.03 19.52"}, {"state": "the surface with 2 acac on its Zr atom and 2 F fewer", "formula": "Zr₃₂C₁₀H₁₄O₄F₁₂₆", "other_starts_relaxed_by_dft_lie_higher_by_eV": [0.25, 0.37, 0.39], "bonded_neighbours_Å": {"Zr25": "O173 2.01, O159 2.05, F116 2.08, F110 2.09, F143 2.10, F133 2.11, F124 2.12"}, "bonds_that_tie_it_to_the_surface_Å": {"Zr25": [2.08, 2.09, 2.1, 2.11, 2.12]}, "ligands'_bonds_to_metal_atoms_Å": ["acac: O159–Zr25 2.05, O165–Zr24 2.07", "acac: O173–Zr25 2.01, O179–Zr21 2.12"], "rise_from_its_starting_place_Å": -0.02, "bader_charges_e": {"Zr25": 2.87, "O159": -1.25, "O165": -1.25, "O173": -1.26, "O179": -1.26, "sum over the ligands": -1.1}, "gap_eV": {"r²SCAN+rVV10": 3.1, "HSE06-D3(BJ)": 3.95}, "dipole_e_Å": 1.51}, {"state": "the surface with 3 acac on its Zr atom and 3 F fewer", "formula": "Zr₃₂C₁₅H₂₁O₆F₁₂₅", "other_starts_relaxed_by_dft_lie_higher_by_eV": [0.2, 0.43], "bonded_neighbours_Å": {"Zr25": "O158 2.10, O172 2.11, O192 2.14, F142 2.11, F110 2.13, F132 2.15, F123 2.17, F116 2.17"}, "bonds_that_tie_it_to_the_surface_Å": {"Zr25": [2.11, 2.13, 2.15, 2.17, 2.17]}, "ligands'_bonds_to_metal_atoms_Å": ["acac: O158–Zr25 2.10, O164–Zr24 2.07", "acac: O172–Zr25 2.11, O178–Zr21 2.05", "acac: O186–Zr23 2.00, O192–Zr25 2.14"], "rise_from_its_starting_place_Å": 0.12, "bader_charges_e": {"Zr25": 2.9, "O158": -1.25, "O164": -1.26, "O172": -1.25, "O178": -1.26, "O186": -1.25, "O192": -1.25, "sum over the ligands": -1.76}, "gap_eV": {"r²SCAN+rVV10": 3.11, "HSE06-D3(BJ)": 3.99}, "band_edges_from_the_vacuum_eV": {"r²SCAN+rVV10": {"highest_filled": -5.98, "lowest_empty": -2.88}, "HSE06-D3(BJ)": {"highest_filled": -6.47, "lowest_empty": -2.48}}, "dipole_e_Å": 2.04, "positions_Å": "Zr21 18.63 9.69 17.93; Zr23 11.22 11.20 17.03; Zr24 13.96 15.70 17.97; Zr25 15.12 11.84 18.03; F110 17.15 11.17 18.01; F116 15.97 12.90 16.33; F123 15.30 10.42 16.40; F132 14.03 13.67 17.74; F142 13.24 11.43 17.18; O158 16.22 13.29 19.08; C159 17.01 13.56 20.04; C160 17.68 12.44 20.76; C161 17.22 14.88 20.47; C162 16.53 16.00 20.00; C163 16.68 17.31 20.71; O164 15.74 15.99 18.99; H165 17.02 11.57 20.81; H166 18.00 12.73 21.76; H167 18.57 12.14 20.20; H168 17.90 15.03 21.29; H169 17.35 17.23 21.56; H170 15.69 17.64 21.04; H171 17.05 18.06 20.01; O172 15.01 9.99 19.03; C173 14.67 9.25 20.02; C174 13.27 9.29 20.54; C175 15.58 8.41 20.67; C176 16.95 8.36 20.39; C177 17.84 7.40 21.08; O178 17.46 9.16 19.53; H179 13.22 10.04 21.33; H180 12.57 9.57 19.76; H181 12.99 8.33 20.96; H182 15.20 7.76 21.44; H183 18.86 7.78 21.12; H184 17.48 7.16 22.07; H185 17.86 6.47 20.50; O186 11.29 11.45 19.02; C187 11.00 11.86 20.22; C188 9.62 11.59 20.69; C189 11.93 12.47 21.03; C190 13.32 12.60 20.77; C191 14.19 13.20 21.83; O192 13.86 12.14 19.74; H193 9.40 10.53 20.58; H194 8.90 12.10 20.04; H195 9.48 11.90 21.72; H196 11.58 12.83 21.98; H197 14.92 12.46 22.16; H198 13.62 13.56 22.68; H199 14.75 14.03 21.39"}, {"state": "Hacac", "formula": "C₅H₈O₂", "bonded_neighbours_Å": {"H1": "O8 1.03"}, "bader_charges_e": {"H1": 0.65, "O8": -1.2}}, {"state": "HF", "formula": "HF", "bonded_neighbours_Å": {"H1": "F2 0.92"}, "bader_charges_e": {"H1": 0.72, "F2": -0.72}}, {"state": "the surface without its Zr atom and 4 F", "formula": "Zr₃₁F₁₂₄", "other_starts_relaxed_by_dft_lie_higher_by_eV": [0.0, 0.06, 0.11, 0.2], "bonded_neighbours_Å": {"F121": "Zr27 1.91", "F129": "Zr24 1.89", "F109": "Zr21 1.89", "Zr24": "F139 1.89, F129 1.89, F114 2.02, F115 2.12, F140 2.15, F120 2.17", "Zr21": "F109 1.89, F137 1.89, F138 2.05, F110 2.08, F112 2.13, F124 2.15", "Zr23": "F144 1.86, F111 2.04, F113 2.07, F116 2.07, F132 2.08, F123 2.09", "Zr26": "F89 2.03, F69 2.04, F120 2.05, F91 2.05, F67 2.09, F131 2.10, F128 2.11", "F116": "Zr23 2.07, Zr7 2.21"}, "gap_eV": {"r²SCAN+rVV10": 5.34, "HSE06-D3(BJ)": 6.87}, "dipole_e_Å": -0.05, "positions_Å": "Zr21 18.72 9.60 18.00; Zr23 11.12 11.19 16.97; Zr24 13.94 15.61 17.89; Zr26 16.74 14.57 15.05; F109 17.22 10.01 19.06; F116 12.07 10.85 15.17; F121 15.20 10.43 16.27; F129 13.27 13.93 18.42"}, {"state": "ZrF(acac)₃", "formula": "ZrC₁₅H₂₁O₆F", "bonded_neighbours_Å": {"Zr1": "F2 1.93, O17 2.15, O9 2.15, O31 2.15, O23 2.19, O3 2.19, O37 2.19"}, "bader_charges_e": {"Zr1": 2.76, "F2": -0.7, "O3": -1.25, "O9": -1.24, "O17": -1.24, "O23": -1.25, "O31": -1.24, "O37": -1.25}, "homo_lumo_gap_eV": {"r²SCAN+rVV10": 3.59, "HSE06-D3(BJ)": 4.41}, "positions_Å": "Zr1 10.98 9.92 10.88; F2 12.29 9.63 12.26; O3 9.30 11.33 10.70; C4 8.11 11.32 11.14; C5 7.19 12.33 10.52; C6 7.65 10.47 12.14; C7 8.48 9.56 12.80; C8 7.94 8.70 13.91; O9 9.71 9.39 12.53; H10 7.63 13.33 10.63; H11 6.20 12.32 10.96; H12 7.11 12.13 9.45; H13 6.61 10.54 12.45; H14 8.05 7.65 13.63; H15 6.89 8.91 14.12; H16 8.54 8.86 14.80; O17 11.90 11.86 10.96; C18 11.96 12.85 10.17; C19 12.42 14.14 10.79; C20 11.66 12.79 8.81; C21 11.29 11.60 8.18; C22 11.04 11.58 6.70; O23 11.15 10.49 8.77; H24 12.50 14.95 10.06; H25 13.38 13.99 11.27; H26 11.71 14.42 11.57; H27 11.76 13.69 8.21; H28 11.67 10.82 6.24; H29 11.23 12.55 6.23; H30 10.01 11.29 6.51; O31 12.13 8.34 10.01; C32 11.92 7.49 9.08; C33 13.14 6.79 8.56; C34 10.65 7.18 8.58; C35 9.48 7.75 9.07; C36 8.15 7.32 8.54; O37 9.45 8.63 9.99; H38 12.90 6.05 7.80; H39 13.66 6.32 9.39; H40 13.81 7.54 8.14; H41 10.58 6.43 7.80; H42 7.65 8.19 8.10; H43 7.52 6.99 9.37; H44 8.23 6.53 7.80"}, {"state": "ZrF₄", "formula": "ZrF₄", "bonded_neighbours_Å": {"Zr1": "F5 1.90, F3 1.90, F2 1.90, F4 1.90"}, "bader_charges_e": {"Zr1": 2.75, "F5": -0.69}}, {"state": "Sn(acac)₂", "formula": "SnC₁₀H₁₄O₄", "bonded_neighbours_Å": {"Sn1": "O8 2.15, O22 2.15, O2 2.26, O16 2.26"}, "bader_charges_e": {"Sn1": 1.45, "O22": -1.25}}, {"state": "SnF(acac)", "formula": "SnC₅H₇O₂F", "bonded_neighbours_Å": {"Sn1": "F2 1.96, O9 2.13, O3 2.13"}, "bader_charges_e": {"Sn1": 1.44, "F2": -0.76, "O9": -1.25}}]}, "notes_on_the_results": {"doubts": ["In the surface with 2 acac on its Zr atom and 2 F fewer the ligands come within 2.9 Å of their periodic images, so its energy is that of a crowded layer.", "In the surface with 3 acac on its Zr atom and 3 F fewer the ligands come within 2.7 Å of their periodic images, so its energy is that of a crowded layer."]}, "run_times": ["r²SCAN+rVV10 relaxation in our DFT code, with the learned potential PET-MAD choosing the steps, 18 runs (155 to 199 atoms): 52 to 372 s each on 16 vCPUs (AMD EPYC).", "r²SCAN+rVV10 single point in our DFT code, with a search for lower electronic states, 18 runs (155 to 199 atoms): 105 to 584 s each on 16 vCPUs (AMD EPYC, Intel Xeon).", "search for low forms with the learned potential PET-MAD and D3(BJ), 7 runs (155 to 199 atoms): 2,360 to 8,465 s each on 16 vCPUs (AMD EPYC, Intel Xeon).", "search for low forms with the learned potential PET-MAD and D3(BJ), 3 runs (155 to 160 atoms): 2,904 to 3,748 s each on 32 vCPUs (AMD EPYC).", "rev-vdW-DF2 single point in our DFT code, with a search for lower electronic states, 5 runs (155 to 199 atoms): 51 to 120 s each on 16 vCPUs (AMD EPYC).", "RPBE single point in our DFT code, with a search for lower electronic states, 5 runs (155 to 199 atoms): 42 to 212 s each on 16 vCPUs (AMD EPYC, Intel Xeon).", "HSE06-D3(BJ) single point in our DFT code, with a search for lower electronic states, 4 runs (155 to 199 atoms): 21 to 31 s each on one H200.", "ωB97M-V single point in our DFT code, with a search for lower electronic states, 3 runs (160 to 199 atoms): 59 to 76 s each on one H200.", "search for a molecule's low forms with the learned potential OrbMol-v2, 6 runs (2 to 44 atoms): 13 to 932 s each on 8 vCPUs (AMD EPYC, Intel Xeon).", "r²SCAN+rVV10 relaxation of a molecule in our DFT code, with the learned potential OrbMol-v2 choosing the steps, 6 runs (2 to 44 atoms): 12 to 823 s each on 16 vCPUs (AMD EPYC).", "r²SCAN+rVV10 single point of a molecule in our DFT code, with a search for lower electronic states, 4 runs (2 to 16 atoms): 32 to 53 s each on 8 vCPUs (AMD EPYC).", "rev-vdW-DF2 single point of a molecule in our DFT code, with a search for lower electronic states, 4 runs (2 to 16 atoms): 18 to 34 s each on 8 vCPUs (AMD EPYC).", "RPBE single point of a molecule in our DFT code, with a search for lower electronic states, 4 runs (2 to 16 atoms): 9 to 20 s each on 8 vCPUs (AMD EPYC).", "HSE06-D3(BJ) single point of a molecule in our DFT code, with a search for lower electronic states, 5 runs (5 to 44 atoms): 12 to 19 s each on one H200.", "ωB97M-V single point of a molecule in our DFT code, with a search for lower electronic states, 5 runs (5 to 44 atoms): 14 to 43 s each on one H200.", "HSE06-D3(BJ) single point of a molecule in our DFT code, with a search for lower electronic states (2 atoms): 19 s on 8 vCPUs (AMD EPYC).", "ωB97M-V single point of a molecule in our DFT code, with a search for lower electronic states (2 atoms): 66 s on 8 vCPUs (AMD EPYC).", "HSE06-D3(BJ) single point in our DFT code, with a search for lower electronic states (155 atoms): 22 s on one H100.", "ωB97M-V single point in our DFT code, with a search for lower electronic states, 2 runs (155 atoms): 62 to 63 s each on one H100.", "r²SCAN+rVV10 single point of a molecule in our DFT code, with a search for lower electronic states, 2 runs (29 to 44 atoms): 47 to 84 s each on 16 vCPUs (AMD EPYC).", "rev-vdW-DF2 single point of a molecule in our DFT code, with a search for lower electronic states, 2 runs (29 to 44 atoms): 32 to 46 s each on 16 vCPUs (AMD EPYC).", "RPBE single point of a molecule in our DFT code, with a search for lower electronic states, 2 runs (29 to 44 atoms): 17 to 30 s each on 16 vCPUs (AMD EPYC).", "r²SCAN+rVV10 single point of the bulk crystal in our DFT code, with a search for lower electronic states (30 atoms): 18 s on 16 vCPUs (AMD EPYC).", "rev-vdW-DF2 single point of the bulk crystal in our DFT code, with a search for lower electronic states (30 atoms): 11 s on 16 vCPUs (AMD EPYC).", "RPBE single point of the bulk crystal in our DFT code, with a search for lower electronic states (30 atoms): 10 s on 16 vCPUs (AMD EPYC).", "HSE06-D3(BJ) single point of the bulk crystal in our DFT code, with a search for lower electronic states (30 atoms): 23 s on one H200.", "ωB97M-V single point of the bulk crystal in our DFT code, with a search for lower electronic states (30 atoms): 36 s on one H200."]}